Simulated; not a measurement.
{"material": "amorphous Zn₇₉In₁₃Mg₈ oxide", "nominal_atomic_percent": {"In": 6.3, "Mg": 3.87, "O": 51.57, "Zn": 38.26}, "how_its_cells_were_made": "The learned potential PET-MAD-S 1.6 cooled 6 melts of about 100 atoms (starting temperature 2200 to 2800 K) at 50 to 150 K/ps, with its pressure corrected to DFT's, to 45% of their starting temperature, and then to 300 K in a few ps. VASP, in r²SCAN+rVV10 without spin, then relaxed each glass's atoms and volume at 0 K. Springs kept the hot anions from pairing. So fast a quench leaves more disorder than a real glass has, and the composition may really crystallise or unmix.", "cell": "Number 1 of 6. One cell's values scatter about the glass's.", "atoms_in_the_cell": {"In": 6, "Mg": 4, "O": 51, "Zn": 38}, "structure": {"method": "A learned potential's quench, last relaxed in r²SCAN+rVV10 by our DFT code.", "cubic_cell_side_angstrom": 10.748, "positions_angstrom": {"In": [[9.41, 8.31, 2.79], [1.35, 7.93, 0.02], [9.98, 3.75, 5.11], [10.25, 10.21, 10.06], [8.26, 7.43, 0.17], [6.58, 6.48, 8.32]], "Mg": [[2.93, 4.97, 5.06], [7.59, 4.47, 10.51], [6.38, 0.89, 4.89], [8.69, 6.6, 5.69]], "O": [[4.61, 7.2, 7.71], [5.35, 8.63, 4.86], [2.84, 9.46, 3.14], [0.31, 7.41, 3.64], [0.65, 8.54, 8.77], [7.74, 10.57, 5.88], [6.39, 4.25, 3.37], [2.96, 4.14, 8.97], [2.89, 6.93, 4.63], [9.2, 3.69, 3.06], [9.34, 3.55, 10.28], [4.5, 0.74, 4.33], [3.04, 10.52, 8.54], [1.09, 4.2, 1.48], [7.56, 8.8, 1.88], [5.04, 6.88, 2.36], [10.07, 8.27, 0.74], [8.29, 5.63, 1.19], [6.84, 2.89, 0.7], [7.58, 7.56, 6.9], [2.2, 6.73, 1.48], [3.8, 1.02, 0.91], [8.1, 1.79, 8.39], [10.27, 1.73, 5.57], [3.47, 8.42, 10.33], [5.04, 2.08, 9.06], [8.55, 9.35, 9.11], [0.86, 5.96, 9.78], [8.26, 4.74, 5.66], [2.66, 2.32, 6.43], [8.65, 6.3, 9.13], [3.59, 3.76, 3.65], [4.25, 5.01, 0.54], [5.88, 9.86, 7.98], [8.07, 7.11, 3.93], [4.76, 5.11, 6.0], [10.24, 10.1, 3.5], [0.99, 4.68, 4.38], [1.58, 1.37, 3.27], [6.34, 4.52, 8.91], [1.24, 10.12, 0.54], [10.36, 7.09, 6.58], [6.28, 7.56, 10.16], [2.06, 5.59, 6.82], [6.88, 0.25, 0.06], [10.54, 3.83, 7.42], [0.09, 0.55, 8.39], [7.6, 1.03, 3.36], [1.9, 10.05, 5.75], [9.51, 0.73, 0.87], [5.96, 2.46, 6.01]], "Zn": [[9.93, 3.93, 1.29], [4.18, 2.53, 5.08], [3.63, 1.48, 7.94], [3.0, 10.46, 10.55], [0.37, 0.44, 2.01], [7.77, 10.75, 7.83], [3.73, 9.78, 4.92], [2.25, 4.97, 0.05], [6.41, 4.28, 5.34], [3.4, 0.56, 2.68], [4.18, 8.92, 8.52], [4.7, 3.81, 9.88], [3.29, 7.62, 2.83], [1.35, 10.04, 7.63], [1.41, 1.19, 5.28], [7.81, 10.74, 1.73], [4.6, 7.04, 0.43], [10.06, 4.87, 9.06], [1.04, 6.73, 8.01], [9.91, 2.01, 7.64], [9.35, 7.93, 8.04], [3.8, 5.42, 7.78], [9.1, 0.48, 4.62], [6.37, 7.94, 3.23], [5.47, 1.54, 0.22], [6.56, 9.04, 6.31], [4.54, 7.05, 5.68], [4.81, 4.82, 2.42], [6.48, 2.75, 7.87], [1.88, 3.22, 2.92], [7.43, 2.78, 2.57], [0.97, 5.82, 2.67], [1.69, 3.71, 7.55], [7.97, 5.36, 3.07], [6.54, 9.48, 9.79], [1.16, 9.2, 4.08], [1.03, 6.68, 5.34], [8.3, 1.82, 10.39]]}}, "density": {"method": "The volume that VASP's r²SCAN+rVV10 gave after the learned potential's quench.", "known_error": "It was 4% from the measured density (root mean square) in 45 oxide glasses and dense films.", "g_per_cm3": 5.46}, "thermal_conductivity": {"method": "Calculated by the harmonic theory of Allen and Feldman, in r²SCAN+rVV10 without spin, by our plane-wave PAW DFT code. That relaxed the cell's atoms again at its volume, to 0.003 eV/Å, and found its force constants by perturbation theory, at 500 eV and Γ. They were interpolated to 4×4×4 wavevectors, with the long-ranged forces of the Born charges. A mode's diffusivity sums its couplings to the others by the heat flux, and we gave that sum's delta function a Gaussian's standard deviation of 1 meV, which is four spacings of the lower half of the modes. The modes have Bose–Einstein statistics, and the structure is frozen at every temperature. Anharmonicity, the long free paths of sound waves, any electrons' heat and a film's interfaces are left out.", "known_error": "It usually reads low, and it failed its check on films. For about 55 bulk oxide glasses at room temperature, it gave a median 0.8 of the measured value, and 0.65 to 1.1 for eight in ten. About a quarter of those were measured as diffusivities, which we multiplied by our own heat capacities. For 19 oxide and nitride films the median was 0.8 too, but that range was 0.5 to 1.6, and it predicted the changes between one laboratory's films no better than assuming none. In–Zn and In–Ga–Zn oxides read 0.45 to 0.75, and no oxide of Hf or Zr could be checked. Other temperatures are nearly unchecked, and the cold values can be much lower still, as Si₃N₄'s was at 100 K.", "cautions": ["Some of these results are doubtful; see the notes after them."], "at_300_k_w_per_m_k": 0.766, "along_x_y_and_z_at_300_k_w_per_m_k": [0.791, 0.746, 0.762], "by_temperature_w_per_m_k": {"100 K": 0.455, "150 K": 0.584, "200 K": 0.669, "250 K": 0.727, "300 K": 0.766, "400 K": 0.813, "500 K": 0.838, "600 K": 0.852}, "notes_on_the_results": {"cautions": ["In this cell, the Bragg reflections are near or over our limit for a glass, so there may be some crystalline order."]}}, "dielectric_response": {"method": "Perturbation theory in r²SCAN+rVV10 by our DFT code, on a shifted 2×2×2 mesh, with the ions' part from the harmonic modes at Γ. One soft mode can dominate that part in a cell.", "known_error": "These weren't themselves checked against measurements. In 356 oxide cells both constants were a median 2% above those of a method in VASP, whose static constant erred by about 25% against measured oxides. That one was 1.6 to 1.8 times too high for five of nine films with much La or Zr, and only 0.4 to 0.6 of the four highest measured constants, those of Nb₂O₅, SrTa₂O₆, LaLuO₃ and a bismuth borate.", "electronic_dielectric_constant": 4.16, "static_dielectric_constant": 11.1, "mean_born_charges_e": {"In": 3.05, "Mg": 1.94, "O": -2.05, "Zn": 2.07}}, "notes_on_the_results": {"remarks": ["2 of the 6 melts showed Bragg peaks at first, and ended amorphous only when cooled again, faster."]}, "run_times": ["r²SCAN+rVV10 relaxation, perturbation theory with a field and Allen–Feldman sums in our DFT code (99 atoms): 615 s on 16 vCPUs (AMD EPYC)."]}